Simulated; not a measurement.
{"formula": "NiNpCl6", "space_group": "P-31m", "property": "a calculation that gave no result", "of": {"calculation": "a fit to the energies of spin orders", "settings": {"transition": "Néel"}}, "method": {"name": "a fit to the energies of spin orders, for the crystal as relaxed in r²SCAN+U+rVV10 (U = 2.4 eV on Ni)", "program": "The DFT code for the ground state"}, "notes": ["The remaining notes are on the crystal's structure and ground state.", "A partly filled 5f shell has several states in r²SCAN, and a calculation can end in one that is up to 0.1 eV per atom above the lowest, with another gap and another ranking of the magnetic orders.", "The ground state's moments on neptunium are the spins alone, without the orbital moments that spin–orbit coupling brings. The real moments on neptunium, and their order, may be quite different, or they may vanish.", "r²SCAN puts the filled 5f levels of neptunium too high and the empty ones too low, so the real gap may be much wider than r²SCAN's, as it was by 1.5 to 2 eV in our tests of three dioxides.", "r²SCAN+U+rVV10 can choose the wrong magnetic order, or give one to a crystal that really has none."], "caution": "The crystal's structure or ground state is in some doubt; see the notes after the results.", "structure": {"cell": {"a": 6.232, "c": 6.347}, "sites": [["Ni", "1a", 0, 0, 0], ["Np", "1b", 0, 0, 0.5], ["Cl", "6k", 0.3132, 0, 0.2273]], "relaxed_in": "r²SCAN+U+rVV10 (U = 2.4 eV on Ni)", "starting_structure": "a calculated one from the Alexandria database"}, "ground_state": {"method": "r²SCAN+U+rVV10", "program": "dft", "energy_above_hull_meV_per_atom": 64, "magnetic_order": "antiferromagnetic", "kind_of_order_is_decided_in_this_method": false}, "notes_on_the_results": {"notes": ["The calculation in r²SCAN+U+rVV10 (U = 2.4 eV on Ni) gave no ordering temperature. The couplings were to be fitted to the energies of collinear orders. 16 runs were made, in cells of up to 32 atoms, of which 13 are left out, for moments that changed their sizes or directions. The k-meshes have 24 to 45 points. That leaves too few to fix the couplings, so there are no values. Spins that turn over or change size with their order don't follow a Heisenberg model.", "The remaining notes are on the crystal's structure and ground state.", "The crystal's relaxation began in space group C2/m with 8 atoms in the primitive cell, and ended within 0.03 Å of the higher symmetry of space group P-31m.", "The magnetic order is undecided, since the lowest states are too close to rank with confidence."]}, "run_times": {"this_calculation": ["r²SCAN+U+rVV10 single point, 12 runs (spin-polarised): from 87 s to 10 min (both of those: 16 atoms, 36 k-points) on 16 vCPUs, summing to 50 min.", "r²SCAN+U+rVV10 single point, 4 runs (spin-polarised): from 88 s (8 atoms, 45 k-points) to 3.0 min (16 atoms, 24 k-points) on 4 vCPUs (Intel Xeon), summing to 7.9 min.", "Together these used 14 vCPU-hours."]}}